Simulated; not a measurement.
{"formula": "YAsO3", "space_group": "R3m", "property": "Pockels effect", "method": {"name": "r²SCAN perturbation theory for χ⁽²⁾, the Raman tensors, the Born charges and the vibrations at Γ, in a clamped cell at 0 K and at low optical frequency", "program": "The DFT code, with our own scripts for combining those by Veithen, Gonze and Ghosez's formula", "known_error": "In our tests on ten bulk crystals with gaps over 1.5 eV in r²SCAN, a main entry was typically 16% from the measured one and 0.6 to 1.3 times it, but three or four times off against films of AlN and GaN, and other entries were rougher."}, "notes": ["r is in Voigt's notation, with x along a and z along c. Symmetry gives the entries that aren't listed, and all change sign in the inverted crystal.", "Each largest value is over all polarisations of the light and directions of the field. The field's sense, which isn't given, is the one that makes r positive, and its parts' signs follow that.", "A field E changes the refractive index n by −n³rE/2.", "The remaining notes are on the crystal's structure and ground state.", "The gap in r²SCAN is typically 20 to 30% too narrow, by our tests."], "values": {"largest_r_pm_per_V": 3.68, "largest_n3r_pm_per_V": 22.2, "largest_n3r_over_the_permittivity_along_the_field_pm_per_V": 3.03, "of_the_largest_r": {"light_polarised": "at θ = 81° from z and φ = 30° from x", "field": "at θ = 73° from z and φ = 30° from x", "electrons_part_pm_per_V": 0.97, "ions_part_pm_per_V": 2.71, "clamped_permittivity_along_the_field": 7.45, "vibrations_that_give_most": [{"frequency_cm-1": 587, "part_pm_per_V": 1.29, "kinetic_energy": "88% on O and 11% on As"}, {"frequency_cm-1": 285, "part_pm_per_V": 0.82, "kinetic_energy": "83% on O and 16% on Y"}, {"frequency_cm-1": 239, "part_pm_per_V": 0.4, "kinetic_energy": "57% on Y, 32% on As and 11% on O"}]}, "of_the_largest_n3r_over_the_permittivity": {"light_polarised": "at θ = 83° from z and φ = 30° from x", "field": "at θ = 60° from z and φ = 30° from x", "refractive_index": 1.821, "r_pm_per_V": 3.59, "electrons_part_pm_per_V": 0.92, "ions_part_pm_per_V": 2.67, "clamped_permittivity_along_the_field": 7.16, "vibrations_that_give_most": [{"frequency_cm-1": 587, "part_pm_per_V": 1.18, "kinetic_energy": "88% on O and 11% on As"}, {"frequency_cm-1": 285, "part_pm_per_V": 0.74, "kinetic_energy": "83% on O and 16% on Y"}]}, "r_pm_per_V": {"r22": -3.37, "r33": -3.06, "r13": 1.2, "r51": 0.75}, "electrons_parts_pm_per_V": {"r22": -0.93, "r33": -1.11, "r13": 0.18, "r51": 0.2}, "ions_parts_pm_per_V": {"r22": -2.43, "r33": -1.95, "r13": 1.02, "r51": 0.54}, "refractive_indices_for_light_polarised": {"across c": 1.823, "along c": 1.743}}, "structure": {"cell": {"a": 6.092, "c": 8.114}, "sites": [["Y", "3a", 0, 0, 0], ["As", "3a", 0, 0, 0.3554], ["O", "9b", 0.1922, 0.8078, 0.8983]], "relaxed_in": "r²SCAN", "starting_structure": "a calculated one from the Alexandria database"}, "ground_state": {"method": "r²SCAN", "program": "dft", "energy_above_hull_meV_per_atom": 77, "magnetic_order": "none"}, "notes_on_the_results": {"notes": ["The electrons' response keeps r²SCAN's own gap, which is about 4.7 eV on its k-mesh, though a mesh can miss the band edges. The cell is clamped, as above its acoustic resonances, so the part that a piezoelectric strain adds is left out.", "The product n³r is largest for about the same light and field as r."]}, "run_times": {"this_property": ["r²SCAN DFPT Raman tensors and χ⁽²⁾ with their ground state (5 atoms, 4×4×4 k-mesh, 5×5×5 k-mesh for the density and further k-points of its own for the field's response): 15 s on 16 vCPUs (Intel Xeon).", "r²SCAN DFPT Γ-point phonons, permittivity and Born charges with their ground state (5 atoms, 108 k-points, further k-points of its own for the field's response): 23 s on 4 vCPUs (AMD EPYC).", "Together these used 5.5 vCPU-minutes."]}}